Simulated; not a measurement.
{"formula": "Ba2MnInS5", "space_group": "Cmc2_1", "property": "piezoelectric response", "method": {"name": "r²SCAN+rVV10, from the Berry phases and stresses of strained cells, the Born charges and the vibrations at Γ, at 0 K, with those charges from Berry phases, and with the electronic permittivity in PBEsol+U (U = 3.9 eV on Mn), in its magnetic order and averaged over that order's domains", "program": "dft", "known_error": "In our tests of r²SCAN on three crystals like wurtzite, d₃₃ was 2 to 20% from the measured one, and a soft crystal's coefficients, or those whose electrons' and atoms' parts largely cancel, can be much further off; none of those tests was on a magnet."}, "notes": ["The coefficients are the independent ones of one structural domain, in Voigt's notation, with x along a and y in the plane of a and b. e is for a held strain, and d for a free crystal. Both change sign in the inverted crystal.", "The remaining notes are on the crystal's structure and ground state.", "Without a U, the gap in r²SCAN+rVV10 of a compound with moments on an open d shell can be several times too narrow.", "r²SCAN+rVV10 can choose the wrong magnetic order, or give one to a crystal that really has none."], "caution": "Some of these results are doubtful; see the notes after them.", "values": {"largest_longitudinal_e_C_per_m2": null, "largest_longitudinal_d_pC_per_N": null, "largest_shear_d_pC_per_N": null, "size_of_hydrostatic_d_pC_per_N": null, "largest_longitudinal_g_mV_m_per_N": null, "largest_thickness_coupling_k2_percent": null, "largest_shear_thickness_coupling_k2_percent": null, "largest_clamped_film_e31f_C_per_m2": null, "largest_harvesting_figure_GPa": null, "e_C_per_m2": null, "d_pC_per_N": null}, "structure": {"cell": {"a": 4.128, "b": 17.627, "c": 12.388}, "sites": [["Ba", "4a", 0, 0.1237, 0], ["Ba", "4a", 0, 0.1251, 0.3666], ["Mn", "4a", 0, 0.4375, 0.2475], ["In", "4a", 0, 0.2061, 0.6683], ["S", "4a", 0, 0.039, 0.6703], ["S", "4a", 0, 0.3063, 0.036], ["S", "4a", 0, 0.3115, 0.3165], ["S", "4a", 0, 0.3466, 0.6825], ["S", "4a", 0, 0.4953, 0.4066]], "relaxed_in": "r²SCAN+rVV10", "starting_structure": "a calculated one from the Alexandria database"}, "ground_state": {"method": "r²SCAN+rVV10", "program": "dft", "energy_above_hull_meV_per_atom": 83, "magnetic_order": "antiferromagnetic"}, "notes_on_the_results": {"notes": ["Perturbation theory here doesn't take r²SCAN with spin, so the electronic permittivity, on which k² and g rest in part, is PBEsol+U's. HSE06 gave no electronic permittivity. One of its runs stopped before its end. So PBEsol stood in for HSE06, with a U of 3.9 eV on Mn. In our tests PBEsol+U's value was 8 to 34% above HSE06's in seven magnets, and 81% in one with a narrow gap, so it doesn't compare well with another crystal's in HSE06.", "The numbers that follow are only as calculated, and are too unsure to count as results. In PBEsol+U the least direct gap is only 0.27 eV, under our limit of 0.3 eV, below which the response to a field may not be converged.", "Piezoelectric stress coefficients, with x along a and y in the plane of a and b: e₁₅ = −0.20, e₂₄ = 0.28, e₃₁ = −0.48, e₃₂ = 0.01 and e₃₃ = −0.06 C/m². Strain coefficients, for a free crystal, as calculated but too unsure to count: d₁₅ = −7.2, d₂₄ = 29.8, d₃₁ = −9.1, d₃₂ = 7.9 and d₃₃ = −0.5 pC/N.", "Elastic constants, with the atoms free and no field: C₁₁ = 88.3, C₁₂ = 44.3, C₁₃ = 36.5, C₂₂ = 54.5, C₂₃ = 37.8, C₃₃ = 51.9, C₄₄ = 9.3, C₅₅ = 28.4 and C₆₆ = 28.4 GPa.", "The longitudinal e is largest in size along (x, y, z) = (0.80, 0.00, 0.60), at −0.35 C/m². Of that, +0.34 comes from the electrons with the atoms held, and −0.69 from the atoms' shifts.", "A plate's most nearly longitudinal thickness vibration has a coupling k² of up to 0.6%, with the plate's normal along (x, y, z) = (0.75, 0.00, 0.66). Along it, the static permittivity with the cell held is 30.9, and the stiffness against stretching is 84 GPa. A shear thickness vibration's k² is up to 3.9%, with the normal along b. Its motion is along (x, y, z) = (0.00, 0.00, 1.00), with an e of 0.28 C/m² in size and a stiffness at zero field of 9.3 GPa. The static permittivity along that normal is 23.2.", "In a film that its substrate holds in the plane, the transverse coefficient e₃₁,f, which is the charge on its faces for a stretch in the plane, is up to 0.50 C/m² in size, with the film's normal along (x, y, z) = (0.00, 0.57, 0.82). With that normal, e₃₁,f is −0.50 C/m² for a stretch along (x, y, z) = (1.00, 0.00, 0.00), against −0.23 for one across that. Of the −0.50, +0.24 comes from the electrons with the atoms held, and −0.74 from the atoms' shifts. The harvesting figure e₃₁,f²/ε is up to 1.00 GPa, with the normal along (x, y, z) = (0.00, 0.61, 0.80), where the film's relative permittivity is 28.3.", "In size, the largest longitudinal d is 14.4 pC/N, along (x, y, z) = (0.00, 0.82, 0.57). The largest voltage coefficient g of a plate with electrodes on its faces, which is d over the free crystal's permittivity, both along its normal, is 61.5 mV m/N, along (x, y, z) = (0.00, 0.84, 0.54). The largest shear coefficient of any cut is 29.8 pC/N in size, with the field along b, and the shear in a plane that contains the field. The hydrostatic coefficient, which is the polarisation that an equal pressure on all sides gives, is 1.8 pC/N in size. The least principal strain coefficient for a field along the polar axis is too unsure to count as a result, since a small error in the forces would change it by more than a quarter. The smaller entries of d are as uncertain, though the largest is firm.", "Those oversensitive figures came out as follows: the least principal strain coefficient −7.9 pC/N.", "A comparison in PBEsol, with a U of 3.9 eV on Mn, without dispersion forces, on the crystal relaxed again, gave no result. A small error in the forces would change the coefficients e by more than a quarter, mostly through the vibration at 36 cm⁻¹. That vibration's kinetic energy is 71% In, 16% Ba and 12% S. A soft polar vibration may need a finer k-mesh than is used for a cell of this size, so the error allowed for is 3 times the usual one. That relaxation, and any run in PBEsol with phonons or Berry phases, count in this record's times, but not in its values."]}, "run_times": {"this_property": ["r²SCAN+rVV10 finite-difference Γ-point phonons with their ground state (36 atoms, 48 k-points, spin-polarised): 2.0 h on 16 vCPUs (Intel Xeon).", "r²SCAN+rVV10 single point with Berry-phase polarisation, 64 runs (36 atoms, spin-polarised): from 63 s (60 k-points) to 4.6 min (120 k-points) on 16 vCPUs (Intel Xeon), summing to 2.5 h.", "HSE06 single point (36 atoms, 12 k-points, spin-polarised): 2.2 min on 16 vCPUs (Intel Xeon).", "HSE06 DFPT permittivity and Born charges with their ground state, unfinished (36 atoms, 12 k-points, spin-polarised): 10 h on 32 vCPUs (Intel Xeon).", "PBEsol+U single point, 2 runs (36 atoms, 12 k-points, spin-polarised): 32 to 43 s each on 4 vCPUs (Intel Xeon).", "PBEsol+U single point, 3 runs (36 atoms, spin-polarised): from 31 s to 54 s (both of those: 48 k-points) on 16 vCPUs, summing to 2.0 min.", "PBEsol+U search for the lowest filling of the orbitals (36 atoms, 4 k-points, spin-polarised, light settings): 33 s on 4 vCPUs (Intel Xeon).", "PBEsol+U single point with band energies, 5 runs (36 atoms, 48 k-points, spin-polarised): from 62 s (bands at 25 k-points) to 5.5 min (bands at 81 k-points) on 16 vCPUs, summing to 13 min.", "PBEsol+U DFPT permittivity and Born charges with their ground state (36 atoms, 48 k-points, 75-point k-mesh for the density and further k-points of its own for the field's response, spin-polarised): 7.7 min on 32 vCPUs (Intel Xeon).", "PBEsol+U relaxation, 2 runs (36 atoms, 24 k-points, spin-polarised): 24 s (2 steps) and 70 s (12 steps) on 16 vCPUs (AMD EPYC).", "PBEsol+U DFPT Γ-point phonons, permittivity and Born charges with their ground state (36 atoms, 48 k-points, further k-points of its own for the field's response, spin-polarised): 21 min on 16 vCPUs (Intel Xeon).", "PBEsol+U single point with Berry-phase polarisation, 9 runs (36 atoms, 144 k-points, spin-polarised): 61 s to 2.9 min each on 16 vCPUs (Intel Xeon), summing to 21 min.", "Together these used 412 vCPU-hours."]}}